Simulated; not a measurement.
{"material": "amorphous In₉₅Al₅ oxide", "nominal_atomic_percent": {"Al": 2.0, "In": 38.0, "O": 60.0}, "how_its_cells_were_made": "The learned potential PET-MAD-S 1.6 cooled 6 melts of about 100 atoms (starting temperature 3100 to 3600 K) at 69 to 80 K/ps, with its pressure corrected to DFT's, to 45% of their starting temperature, and then to 300 K in a few ps. VASP, in r²SCAN+rVV10 without spin, then relaxed each glass's atoms and volume at 0 K. Springs kept the hot anions from pairing. So fast a quench leaves more disorder than a real glass has, and the composition may really crystallise or unmix.", "cell": "Number 3 of 6. One cell's values scatter about the glass's.", "atoms_in_the_cell": {"Al": 2, "In": 38, "O": 60}, "structure": {"method": "A learned potential's quench, last relaxed in r²SCAN+rVV10 by our DFT code.", "cubic_cell_side_angstrom": 11.015, "positions_angstrom": {"Al": [[7.13, 1.61, 0.68], [2.28, 7.0, 3.9]], "In": [[4.85, 10.94, 3.64], [5.55, 6.92, 2.83], [5.84, 6.2, 6.08], [5.84, 9.53, 11.0], [5.02, 4.31, 0.53], [4.02, 8.92, 6.19], [5.15, 6.78, 9.38], [1.96, 4.06, 2.02], [8.67, 7.85, 8.35], [6.39, 3.01, 6.15], [1.87, 6.26, 10.48], [0.93, 10.95, 7.44], [8.0, 4.31, 2.98], [10.74, 1.04, 1.84], [2.44, 9.17, 2.11], [10.62, 8.78, 10.78], [7.23, 9.02, 5.19], [4.1, 0.81, 8.4], [1.54, 2.24, 9.84], [10.29, 9.84, 4.83], [1.12, 7.28, 6.89], [3.15, 3.63, 6.96], [7.43, 3.57, 8.96], [7.78, 1.13, 3.89], [7.86, 6.63, 0.34], [9.57, 0.58, 9.79], [10.87, 4.7, 8.0], [8.76, 5.64, 5.76], [10.52, 6.64, 2.59], [10.28, 4.21, 0.02], [1.9, 0.99, 4.14], [3.74, 1.15, 0.92], [4.28, 3.27, 3.95], [0.61, 4.03, 4.84], [8.32, 9.55, 2.11], [9.5, 1.79, 6.4], [7.11, 10.9, 7.74], [2.49, 9.33, 9.64]], "O": [[7.67, 7.47, 6.58], [2.89, 0.47, 10.17], [10.17, 6.5, 7.11], [5.77, 10.13, 6.33], [3.51, 7.43, 2.72], [4.72, 4.42, 5.65], [1.43, 10.98, 2.32], [6.41, 5.03, 10.03], [8.5, 10.95, 5.8], [9.28, 4.4, 9.27], [4.24, 8.46, 10.29], [6.98, 7.81, 9.79], [10.83, 2.15, 0.07], [8.69, 9.96, 8.68], [0.28, 0.71, 5.48], [9.07, 5.17, 1.36], [3.61, 1.57, 2.95], [3.99, 4.53, 2.39], [7.23, 4.74, 7.07], [3.79, 5.58, 10.44], [4.28, 10.23, 1.62], [1.77, 7.46, 8.82], [0.23, 9.16, 6.51], [8.92, 8.48, 4.04], [4.89, 2.65, 7.73], [0.91, 8.05, 3.36], [6.68, 8.15, 1.51], [9.88, 5.24, 4.01], [9.52, 0.09, 3.22], [1.58, 5.01, 6.77], [6.46, 5.4, 1.72], [5.47, 7.86, 4.72], [1.57, 8.31, 0.38], [2.96, 10.14, 7.64], [7.63, 1.94, 7.52], [5.72, 1.8, 4.54], [0.63, 2.69, 3.04], [4.68, 7.2, 7.44], [1.02, 4.35, 9.67], [7.11, 10.89, 0.9], [3.18, 10.27, 4.62], [5.72, 10.93, 9.29], [6.79, 10.33, 3.55], [9.81, 10.55, 0.57], [9.45, 7.92, 1.37], [2.47, 2.83, 5.1], [10.58, 1.46, 8.2], [7.9, 2.35, 2.12], [0.52, 10.17, 9.41], [8.2, 2.91, 4.85], [5.5, 2.27, 0.55], [1.67, 5.38, 3.7], [7.08, 5.62, 4.37], [9.75, 7.1, 9.92], [2.25, 1.91, 7.91], [2.65, 7.45, 5.54], [0.72, 5.5, 1.08], [8.05, 2.01, 10.27], [2.71, 2.94, 0.43], [10.18, 3.75, 6.3]]}}, "density": {"method": "The volume that VASP's r²SCAN+rVV10 gave after the learned potential's quench.", "known_error": "It was 4% from the measured density (root mean square) in 45 oxide glasses and dense films.", "g_per_cm3": 6.68}, "thermal_conductivity": {"method": "Calculated by the harmonic theory of Allen and Feldman, in r²SCAN+rVV10 without spin, by our plane-wave PAW DFT code. That relaxed the cell's atoms again at its volume, to 0.003 eV/Å, and found its force constants by perturbation theory, at 500 eV and Γ. They were interpolated to 4×4×4 wavevectors, with the long-ranged forces of the Born charges. A mode's diffusivity sums its couplings to the others by the heat flux, and we gave that sum's delta function a Gaussian's standard deviation of 1 meV, which is four spacings of the lower half of the modes. The modes have Bose–Einstein statistics, and the structure is frozen at every temperature. Anharmonicity, the long free paths of sound waves, any electrons' heat and a film's interfaces are left out.", "known_error": "It usually reads low, and it failed its check on films. For about 55 bulk oxide glasses at room temperature, it gave a median 0.8 of the measured value, and 0.65 to 1.1 for eight in ten. About a quarter of those were measured as diffusivities, which we multiplied by our own heat capacities. For 19 oxide and nitride films the median was 0.8 too, but that range was 0.5 to 1.6, and it predicted the changes between one laboratory's films no better than assuming none. In–Zn and In–Ga–Zn oxides read 0.45 to 0.75, and no oxide of Hf or Zr could be checked. Other temperatures are nearly unchecked, and the cold values can be much lower still, as Si₃N₄'s was at 100 K.", "at_300_k_w_per_m_k": 0.792, "along_x_y_and_z_at_300_k_w_per_m_k": [0.8, 0.767, 0.808], "by_temperature_w_per_m_k": {"100 K": 0.457, "150 K": 0.594, "200 K": 0.687, "250 K": 0.749, "300 K": 0.792, "400 K": 0.843, "500 K": 0.87, "600 K": 0.885}}, "dielectric_response": {"method": "Perturbation theory in r²SCAN+rVV10 by our DFT code, on a shifted 2×2×2 mesh, with the ions' part from the harmonic modes at Γ. One soft mode can dominate that part in a cell.", "known_error": "These weren't themselves checked against measurements. In 356 oxide cells both constants were a median 2% above those of a method in VASP, whose static constant erred by about 25% against measured oxides. That one was 1.6 to 1.8 times too high for five of nine films with much La or Zr, and only 0.4 to 0.6 of the four highest measured constants, those of Nb₂O₅, SrTa₂O₆, LaLuO₃ and a bismuth borate.", "electronic_dielectric_constant": 4.4, "static_dielectric_constant": 15.4, "mean_born_charges_e": {"Al": 2.69, "In": 3.24, "O": -2.14}}, "run_times": ["r²SCAN+rVV10 relaxation, perturbation theory with a field and Allen–Feldman sums in our DFT code (100 atoms): 646 s on 16 vCPUs (AMD EPYC)."]}